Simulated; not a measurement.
{"formula": "Ti5NbPt2", "space_group": "P-4m2", "property": "surface energy and work function", "of": {"face": "(1 0 0)", "terminations": ["TiNbPt, with Ti at 1.28 Å beneath it as cut", "Ti, with Ti2Pt at 1.27 Å beneath it as cut"]}, "method": {"name": "r²SCAN on a slab", "program": "dft", "known_error": "In our r²SCAN tests on four faces of Fe and Ni, work functions were 0.25 to 1.0 eV too low, and Fe's mean surface energy matched measurement; other magnets' are untested."}, "notes": ["The slab was started in the crystal's magnetic order, and no other was tried at the face.", "The surface stress is rough: in our test on one face of a metal, it went from 0.8 to 1.9 N/m with the mesh and the thickness.", "The moments are sizes, for each element's outermost atoms, however deep those lie. Each is within a sphere whose radius is about 0.4 of its atom's shortest bond, so a change in that bond at the face changes the value by that alone.", "The cut breaks 19.7 Ti–Pt (2.79 to 2.84 Å), 19.7 Ti–Ti (2.55 to 3.10 Å), 15.8 Ti–Nb (3.11 Å) and 3.9 Nb–Pt (2.83 Å) bonds per nm², for the two new faces together.", "The slab's two sides differ, so its energy and stress are their means, and any pair of numbers is in the order of the terminations.", "The slab is bare and stoichiometric. A learned potential (PET-OMat) chose its cut and starting positions, from which r²SCAN relaxed it, with its middle held. A reconstruction may have been missed, and no other thickness was tried.", "The values leave out spin–orbit coupling."], "caution": "Some of these results are doubtful; see the notes after them.", "structure": {"cell": {"a": 5.087, "c": 4.991}, "sites": [["Ti", "1a", 0, 0, 0], ["Ti", "4k", 0.2508, 0.5, 0.2463], ["Nb", "1d", 0, 0, 0.5], ["Pt", "2g", 0, 0.5, 0.7491]], "relaxed_in": "r²SCAN", "starting_structure": "a calculated one from the Open Quantum Materials Database", "slab": {"atoms": 24, "thickness_A": 15.3, "surface_cell": {"a": 4.99, "b": 5.09, "gamma": 90.0}}}, "values": {"mean_surface_energy_J_per_m2": 2.31, "work_function_eV": [4.33, 3.39], "mean_tensile_surface_stress_averaged_over_directions_N_per_m": 2.2, "outer_atoms_move_out_from_slab_middle_A": [{"Ti": -0.13, "Nb": -0.07, "Pt": -0.19}, {"Ti": -0.04}], "moment_within_spheres_of_topmost_atoms_μB": [{"Ti": 0.09}, {"Ti": 0.93}], "their_moment_within_spheres_in_the_crystal_μB": [{"Ti": 0.0}, {"Ti": 0.38}]}, "ground_state": {"method": "r²SCAN", "program": "dft", "energy_above_hull_meV_per_atom": 0, "magnetic_order": "antiferromagnetic"}, "notes_on_the_results": {"notes": ["Those differ slightly, which adds to the error of any difference between the runs, and can by itself fail a check.", "Another cut of this face, which the learned potential puts about as low or lower, wasn't calculated to the end or failed a check.", "The remaining notes are on the crystal's structure and ground state.", "DFT often gives a metal weak moments that the real one lacks, so this one's may not be real."]}, "run_times": {"this_property": ["The learned potential PET-OMat, first guess at the structure, which DFT may not use (8 atoms): 10 s on 4 vCPUs (AMD EPYC).", "The learned potential PET-OMat, screening and relaxations of candidate slabs, 3 runs (at most 96 atoms): from 44 s (1 face) to 2.2 min (12 faces) on 16 vCPUs (AMD EPYC), summing to 4.0 min.", "r²SCAN relaxation in a fixed cell, 5 runs (spin-polarised, cell with vacuum): from 2.2 min (24 atoms, 64 k-points, 5 steps) to 13 min (48 atoms, 36 k-points, 5 steps) on 16 vCPUs, summing to 35 min.", "r²SCAN single point, 12 runs (spin-polarised): from 20 s (8 atoms, 1,573 k-points) to 16 min (24 atoms, 88 k-points, cell with vacuum) on 16 vCPUs, summing to 54 min.", "r²SCAN relaxation in a fixed cell (24 atoms, 48 k-points, spin-polarised, cell with vacuum, 5 steps): 13 min on 16 vCPUs (AMD EPYC).", "r²SCAN relaxation in a fixed cell (48 atoms, 24 k-points, spin-polarised, cell with vacuum, 6 steps): 4.9 h on 32 vCPUs (Intel Xeon).", "r²SCAN relaxation in a fixed cell, with its SCF unconverged (48 atoms, 24 k-points, spin-polarised, cell with vacuum): 51 min on 16 vCPUs (Intel Xeon).", "Together these used 198 vCPU-hours.", "These runs were for 7 cuts of its faces together."]}}